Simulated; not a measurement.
{"formula": "MnBr2", "space_group": "P-3m1", "property": "Bader charges", "method": {"name": "r²SCAN+U+rVV10 (U = 1.7 eV on Mn), with Bader's analysis of the density", "program": "our DFT code", "known_error": "In our tests on over 100 crystals, our DFT code's and VASP's mean charges of an element differed by 0.01 e in the median, and by about 0.3 e at most, in perchlorates, where our DFT code's match a calculation with all the electrons."}, "notes": ["A Bader charge is not an oxidation state: in a salt it's usually smaller, and in an alloy it also counts how the atoms share the space.", "Our own script averages the atoms' charges, and gives any maximum of the density on a bond between two like atoms of a non-metal or metalloid to those atoms.", "The remaining notes are on the crystal's structure and ground state.", "In our tests on five chlorides and bromides, the gap in r²SCAN with a U was up to 1.5 eV too narrow.", "r²SCAN+U+rVV10 can choose the wrong magnetic order, or give one to a crystal that really has none."], "structure": {"cell": {"a": 3.861, "c": 6.243}, "sites": [["Mn", "1a", 0, 0, 0], ["Br", "2d", "1/3", "2/3", 0.243]], "relaxed_in": "r²SCAN+U+rVV10 (U = 1.7 eV on Mn)", "starting_structure": "a calculated one from the Materials Project"}, "values": {"mean_charges_e": {"Mn": 1.35, "Br": -0.68}, "mean_basin_volumes_Å3": {"Mn": 12.2, "Br": 34.2}}, "ground_state": {"method": "r²SCAN+U+rVV10", "program": "our DFT code", "energy_above_hull_meV_per_atom": 0, "magnetic_order": "antiferromagnetic"}, "run_times": {"this_property": ["Our DFT code, r²SCAN+U+rVV10 single point with Bader charges (6 atoms, 288 k-points, spin-polarised): 17 s on 4 vCPUs (AMD EPYC)."]}}